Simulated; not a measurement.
{"formula": "Ca8CuSn2", "space_group": "C2/m", "property": "Bader charges", "method": {"name": "r²SCAN, with Bader's analysis of the density", "program": "our DFT code", "known_error": "In our tests on over 100 crystals, our DFT code's and VASP's mean charges of an element differed by 0.01 e in the median, and by about 0.3 e at most, in perchlorates, where our DFT code's match a calculation with all the electrons."}, "notes": ["Sites are numbered by element in the order of the structure's list, and are given only where an element's atoms differ by 0.05 e or more.", "A Bader charge is not an oxidation state: in a salt it's usually smaller, and in an alloy it also counts how the atoms share the space.", "Our own script averages the atoms' charges, and gives any maximum of the density on a bond between two like atoms of a non-metal or metalloid to those atoms.", "Electrons between the atoms, as in an electride, count as an atom's unless the density has a maximum there.", "The values leave out spin–orbit coupling."], "structure": {"cell": {"a": 19.072, "b": 5.299, "c": 7.279, "beta": 108.38}, "sites": [["Ca", "4i", 0.0951, 0, 0.426], ["Ca", "4i", 0.1517, 0, 0.9464], ["Ca", "4i", 0.2938, 0, 0.7117], ["Ca", "4i", 0.476, 0, 0.2081], ["Cu", "2a", 0, 0, 0], ["Sn", "4i", 0.3148, 0, 0.2922]], "relaxed_in": "r²SCAN", "starting_structure": "a calculated one from the Alexandria database"}, "values": {"mean_charges_e": {"Ca": 1.15, "Cu": -3.61, "Sn": -2.81}, "charges_of_unlike_sites_e": {"Ca1": 1.04, "Ca2": 1.22, "Ca3": 1.2, "Ca4": 1.15}, "mean_basin_volumes_Å3": {"Ca": 19.5, "Cu": 66.8, "Sn": 63.2}}, "ground_state": {"method": "r²SCAN", "program": "our DFT code", "energy_above_hull_meV_per_atom": 63, "magnetic_order": "none"}, "run_times": {"this_property": ["Our DFT code, r²SCAN single point with Bader charges (11 atoms, 240 k-points): 20 s on 16 vCPUs (AMD EPYC)."]}}